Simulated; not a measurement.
{"formula": "ZrTiCuIn", "space_group": "P4mm", "property": "Bader charges", "method": {"name": "r²SCAN, with Bader's analysis of the density", "program": "our DFT code", "known_error": "In our tests on over 100 crystals, our DFT code's and VASP's mean charges of an element differed by 0.01 e in the median, and by about 0.3 e at most, in perchlorates, where our DFT code's match a calculation with all the electrons."}, "notes": ["A Bader charge is not an oxidation state: in a salt it's usually smaller, and in an alloy it also counts how the atoms share the space.", "Our own script averages the atoms' charges, and gives any maximum of the density on a bond between two like atoms of a non-metal or metalloid to those atoms.", "Electrons between the atoms, as in an electride, count as an atom's unless the density has a maximum there.", "The remaining notes are on the crystal's structure and ground state.", "r²SCAN can give a metal moments that are too large, or that the real one lacks, and can choose the wrong order."], "values": {"mean_charges_e": {"Zr": 1.01, "Ti": 1.08, "Cu": -1.2, "In": -0.89}, "mean_basin_volumes_Å3": {"Zr": 17.1, "Ti": 12.5, "Cu": 18.3, "In": 24.9}}, "structure": {"cell": {"a": 3.142, "c": 7.375}, "sites": [["Zr", "1a", 0, 0, 0], ["Ti", "1a", 0, 0, 0.4337], ["Cu", "1b", 0.5, 0.5, 0.2425], ["In", "1b", 0.5, 0.5, 0.7042]], "relaxed_in": "r²SCAN", "starting_structure": "a calculated one from the Alexandria database"}, "ground_state": {"method": "r²SCAN", "program": "our DFT code", "energy_above_hull_meV_per_atom": 96, "magnetic_order": "antiferromagnetic"}, "run_times": {"this_property": ["Our DFT code, r²SCAN single point with Bader charges (8 atoms, 1,452 k-points, spin-polarised): 46 s on 16 vCPUs (AMD EPYC)."]}}